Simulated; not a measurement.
{"formula": "Cs3RbOCl2", "space_group": "Immm", "property": "orbital make-up of the electronic states", "method": {"name": "r²SCAN+rVV10, with Löwdin's projections of the states", "program": "our DFT code", "known_error": "In our tests on 61 crystals, our DFT code and VASP agreed within 0.05 eV on a centre and 1 point on a share nine times in ten, but another choice of orbitals often changes a share by 10 to 60% of itself, and typically moves a centre by 0.1 eV, or by 0.3 for an early metal's d and 0.7 for a metal's p."}, "notes": ["Our DFT code projects the states on free atoms' orbitals, made orthogonal by Löwdin's method, and our own script averages over energy, so counts and shares are approximate.", "A shell's centre is the mean energy of the middle 80% of its filled states, over all its element's atoms, and its marks are the means around their 10% and 90% points. Its count includes its share of the bonds, so a formally empty shell has one too.", "What a shell has below the lowest energy that is counted, as in the 2s bands of N, O and F, is left out, so its count can be short.", "Energies are from the valence-band top, and states are counted down to −12 eV, or −17 for Cs 5p and Rb 4p. A shell may have gaps between its marks, so its centre is a mean and needn't be a level. Weight in a distant band can pull a mark far out, and the centre too.", "The shares of the highest filled and the lowest empty state are means over any states that are degenerate with them. Those within 0.3 eV can differ, since a flatter band nearby can outweigh that state.", "The empty d shell of Cs isn't projected on, so the other atoms' shares take in part of that weight.", "These states are calculated without spin–orbit coupling, which would split Cs 5p and Rb 4p."], "caution": "Some of these results are doubtful; see the notes after them.", "values": {"filled_shells": {"Cs 5p": {"electrons_per_atom": 5.9, "centre_eV": -9.74, "lower_mark_eV": -10.2, "upper_mark_eV": -8.8}, "Rb 4p": {"electrons_per_atom": 6.0, "centre_eV": -11.92, "lower_mark_eV": -12.1, "upper_mark_eV": -11.3}, "O 2p": {"electrons_per_atom": 5.5, "centre_eV": -0.91, "lower_mark_eV": -1.7, "upper_mark_eV": -0.3}, "Cl 3p": {"electrons_per_atom": 5.8, "centre_eV": -4.4, "lower_mark_eV": -4.5, "upper_mark_eV": -4.2}}, "shares_within_0.3_eV_of_the_valence_band_top_percent": {"O 2p": 89, "the rest": 11}, "shares_within_0.3_eV_of_the_conduction_band_bottom_percent": {"Cl 3p": 2, "the rest": 98}, "shares_of_the_highest_filled_state_percent": {"O 2p": 90, "the rest": 10}, "shares_of_the_lowest_empty_state_percent": {"the rest": 100}}, "structure": {"cell": {"a": 5.406, "b": 5.592, "c": 17.289}, "sites": [["Cs", "2a", 0, 0, 0], ["Cs", "4j", 0.5, 0, 0.3409], ["Rb", "2c", 0.5, 0.5, 0], ["O", "2d", 0.5, 0, 0.5], ["Cl", "4j", 0.5, 0, 0.135]], "relaxed_in": "r²SCAN+rVV10", "starting_structure": "a calculated one from the Alexandria database"}, "ground_state": {"method": "r²SCAN+rVV10", "program": "our DFT code", "energy_above_hull_meV_per_atom": 58, "magnetic_order": "none"}, "notes_on_the_results": {"notes": ["The highest energy at which Cs 5p holds most of the states is −8.38 eV, and the next band begins 3.75 eV above that. The highest energy at which Rb 4p holds most of the states is −11.28 eV, and the next band begins 0.85 eV above that.", "The rest of the states lies in shells that aren't named, such as most elements' outer s, or in no orbital, as between the atoms. At the conduction-band bottom it is so large that the named shells are a poor description. Most metals' empty p shells aren't projected on, so their neighbours' counts and shares take in part of that weight.", "The remaining notes are on the crystal's structure and ground state.", "At its size, the gap in r²SCAN+rVV10 is typically 20 to 40% too narrow, by our tests, and can be under half the real one."]}, "run_times": {"this_property": ["Our DFT code, r²SCAN+rVV10 single point with density of states (7 atoms, 6×6×6 k-mesh, 11×11×11 k-mesh for the density of states): 24 s on 16 vCPUs (Intel Xeon)."]}}